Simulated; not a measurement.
{"formula": "Ba2AcSbO6", "space_group": "C2/m", "property": "Bader charges", "method": {"name": "r²SCAN, with Bader's analysis of the density", "program": "our DFT code", "known_error": "In our tests on over 100 crystals, our DFT code's and VASP's mean charges of an element differed by 0.01 e in the median, and by about 0.3 e at most, in perchlorates, where our DFT code's match a calculation with all the electrons."}, "notes": ["A Bader charge is not an oxidation state: in a salt it's usually smaller, and in an alloy it also counts how the atoms share the space.", "Our own script averages the atoms' charges, and gives any maximum of the density on a bond between two like atoms of a non-metal or metalloid to those atoms.", "The values leave out spin–orbit coupling.", "The remaining notes are on the crystal's structure and ground state.", "The gap in r²SCAN is typically 20 to 30% too narrow, by our tests.", "With spin–orbit coupling a gap in r²SCAN is usually too narrow, so it needn't be nearer the real one than the gap without."], "structure": {"cell": {"a": 10.637, "b": 6.155, "c": 6.247, "beta": 124.91}, "sites": [["Ba", "4i", 0.2461, 0, 0.7381], ["Ac", "2a", 0, 0, 0], ["Sb", "2d", 0, 0.5, 0.5], ["O", "4i", 0.2772, 0, 0.2037], ["O", "8j", 0.0411, 0.2709, 0.3198]], "relaxed_in": "r²SCAN", "starting_structure": "a calculated one from the Open Quantum Materials Database"}, "values": {"mean_charges_e": {"Ba": 1.58, "Ac": 2.23, "Sb": 3.02, "O": -1.4}, "mean_basin_volumes_Å3": {"Ba": 24.2, "Ac": 20.5, "Sb": 9.0, "O": 15.0}}, "ground_state": {"method": "r²SCAN", "program": "our DFT code", "energy_above_hull_meV_per_atom": 0, "magnetic_order": "none"}, "notes_on_the_results": {"notes": ["The remaining notes are on the crystal's structure and ground state.", "The crystal's relaxation began in space group P-1 with 10 atoms in the primitive cell, and ended within 0.03 Å of the higher symmetry of space group C2/m."]}, "run_times": {"this_property": ["Our DFT code, r²SCAN single point with Bader charges (10 atoms, 6×6×6 k-mesh): 17 s on 16 vCPUs (Intel Xeon)."]}}